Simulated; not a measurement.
{"material": "amorphous Ga₆₄In₃₆ oxide", "nominal_atomic_percent": {"Ga": 25.6, "In": 14.4, "O": 60.0}, "how_its_cells_were_made": "The learned potential PET-MAD-S 1.6 cooled 6 melts of about 100 atoms (starting temperature 3100 to 3500 K) at 67 to 77 K/ps, with its pressure corrected to DFT's, to 45% of their starting temperature, and then to 300 K in a few ps. VASP, in r²SCAN+rVV10 without spin, then relaxed each glass's atoms and volume at 0 K. Springs kept the hot anions from pairing. So fast a quench leaves more disorder than a real glass has, and the composition may really crystallise or unmix.", "cell": "Number 1 of 6. One cell's values scatter about the glass's.", "atoms_in_the_cell": {"Ga": 26, "In": 14, "O": 60}, "structure": {"method": "A learned potential's quench, last relaxed in r²SCAN+rVV10 by our DFT code.", "cubic_cell_side_angstrom": 10.677, "positions_angstrom": {"Ga": [[10.06, 5.03, 2.28], [8.3, 7.1, 9.17], [8.16, 9.38, 6.86], [3.61, 8.97, 1.9], [2.71, 3.43, 9.41], [2.58, 0.18, 4.08], [5.14, 0.26, 7.34], [10.09, 9.73, 9.3], [2.11, 7.65, 9.85], [2.28, 3.76, 6.14], [1.83, 2.77, 2.16], [4.07, 5.69, 4.35], [6.58, 6.96, 6.5], [6.95, 1.25, 2.18], [10.45, 10.38, 4.95], [0.11, 4.99, 9.64], [8.18, 4.14, 7.09], [1.3, 6.17, 4.38], [5.08, 9.21, 10.01], [0.01, 2.93, 4.74], [2.75, 5.71, 1.25], [7.1, 4.48, 3.5], [8.13, 9.11, 1.09], [9.98, 1.16, 2.03], [0.1, 7.3, 7.27], [7.21, 0.8, 9.89]], "In": [[2.32, 0.7, 7.25], [7.71, 1.54, 5.5], [4.97, 3.78, 7.37], [2.05, 0.35, 10.44], [0.54, 8.66, 1.95], [5.28, 6.16, 9.55], [3.59, 7.73, 7.01], [6.14, 6.81, 1.88], [9.07, 7.28, 4.17], [4.67, 2.2, 4.3], [6.0, 9.41, 4.43], [10.23, 2.05, 8.08], [5.08, 3.51, 0.79], [8.06, 3.87, 10.64]], "O": [[7.3, 5.63, 9.62], [0.97, 9.1, 10.38], [2.88, 4.29, 7.72], [7.96, 7.77, 2.34], [1.14, 2.27, 6.41], [1.55, 10.35, 5.5], [3.68, 9.83, 7.46], [5.25, 2.03, 2.21], [9.73, 10.11, 1.4], [9.22, 0.19, 6.21], [10.34, 1.26, 3.89], [0.97, 4.49, 5.14], [2.49, 7.63, 1.21], [1.74, 7.56, 7.98], [3.98, 4.02, 5.26], [3.94, 7.82, 9.3], [6.83, 4.6, 1.63], [7.25, 8.03, 7.93], [0.27, 3.52, 2.82], [2.57, 2.03, 3.68], [9.06, 3.67, 8.69], [7.26, 0.31, 3.73], [6.62, 2.45, 10.33], [9.26, 2.98, 5.98], [6.22, 7.96, 0.05], [2.85, 6.72, 5.27], [6.99, 10.55, 0.85], [8.85, 0.54, 9.13], [0.27, 6.61, 2.79], [3.07, 1.61, 9.18], [2.7, 5.4, 3.08], [9.82, 8.83, 7.66], [9.94, 6.26, 8.59], [0.97, 1.43, 1.2], [10.25, 9.0, 3.81], [2.17, 9.83, 2.64], [3.83, 10.04, 0.41], [6.81, 2.88, 7.13], [8.97, 8.45, 10.24], [5.81, 5.82, 3.82], [7.74, 8.32, 5.33], [6.65, 10.55, 6.39], [6.66, 2.95, 4.33], [5.05, 8.41, 2.79], [4.57, 5.75, 0.89], [10.67, 6.91, 5.53], [9.75, 4.96, 0.51], [2.83, 3.65, 0.88], [5.84, 10.57, 9.02], [1.7, 5.85, 10.31], [0.71, 0.37, 8.66], [5.22, 7.97, 5.75], [4.37, 0.11, 4.4], [5.18, 5.97, 7.44], [0.85, 3.35, 9.34], [8.51, 2.2, 1.68], [4.28, 1.76, 6.64], [4.56, 4.06, 9.51], [8.77, 5.22, 3.57], [7.83, 5.66, 6.22]]}}, "density": {"method": "The volume that VASP's r²SCAN+rVV10 gave after the learned potential's quench.", "known_error": "It was 4% from the measured density (root mean square) in 45 oxide glasses and dense films.", "g_per_cm3": 5.98}, "thermal_conductivity": {"method": "Calculated by the harmonic theory of Allen and Feldman, in r²SCAN+rVV10 without spin, by our plane-wave PAW DFT code. That relaxed the cell's atoms again at its volume, to 0.003 eV/Å, and found its force constants by perturbation theory, at 500 eV and Γ. They were interpolated to 4×4×4 wavevectors, with the long-ranged forces of the Born charges. A mode's diffusivity sums its couplings to the others by the heat flux, and we gave that sum's delta function a Gaussian's standard deviation of 1 meV, which is four spacings of the lower half of the modes. The modes have Bose–Einstein statistics, and the structure is frozen at every temperature. Anharmonicity, the long free paths of sound waves, any electrons' heat and a film's interfaces are left out.", "known_error": "It usually reads low, and it failed its check on films. For about 55 bulk oxide glasses at room temperature, it gave a median 0.8 of the measured value, and 0.65 to 1.1 for eight in ten. About a quarter of those were measured as diffusivities, which we multiplied by our own heat capacities. For 19 oxide and nitride films the median was 0.8 too, but that range was 0.5 to 1.6, and it predicted the changes between one laboratory's films no better than assuming none. In–Zn and In–Ga–Zn oxides read 0.45 to 0.75, and no oxide of Hf or Zr could be checked. Other temperatures are nearly unchecked, and the cold values can be much lower still, as Si₃N₄'s was at 100 K.", "at_300_k_w_per_m_k": 0.853, "along_x_y_and_z_at_300_k_w_per_m_k": [0.886, 0.852, 0.821], "by_temperature_w_per_m_k": {"100 K": 0.483, "150 K": 0.635, "200 K": 0.736, "250 K": 0.805, "300 K": 0.853, "400 K": 0.913, "500 K": 0.946, "600 K": 0.965}}, "dielectric_response": {"method": "Perturbation theory in r²SCAN+rVV10 by our DFT code, on a shifted 2×2×2 mesh, with the ions' part from the harmonic modes at Γ. One soft mode can dominate that part in a cell.", "known_error": "These weren't themselves checked against measurements. In 356 oxide cells both constants were a median 2% above those of a method in VASP, whose static constant erred by about 25% against measured oxides. That one was 1.6 to 1.8 times too high for five of nine films with much La or Zr, and only 0.4 to 0.6 of the four highest measured constants, those of Nb₂O₅, SrTa₂O₆, LaLuO₃ and a bismuth borate.", "electronic_dielectric_constant": 3.91, "static_dielectric_constant": 12.9, "mean_born_charges_e": {"Ga": 2.94, "In": 3.3, "O": -2.05}}, "run_times": ["r²SCAN+rVV10 relaxation, perturbation theory with a field and Allen–Feldman sums in our DFT code (100 atoms): 589 s on 16 vCPUs (AMD EPYC)."]}